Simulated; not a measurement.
{"formula": "C6H5FN2O", "space_group": "P2_1/c", "property": "refractive index and optical absorption", "method": {"name": "r²SCAN+rVV10 by independent particles, moved to HSE06's gap, without excitons, local fields, phonons or spin–orbit coupling", "program": "dft", "known_error": "In our tests on three crystals of molecules or rare-gas atoms the refractive index was 6 to 9% too high, partly because their relaxed cells are denser than the measured ones."}, "notes": ["Local fields, which are strong in a molecule or a molecular ion, would lower the index most along its bonds, and can halve the birefringence, though they hardly changed a carbonate's.", "The onsets rest on HSE06's gap, which is too narrow in such crystals, and leave out excitons, which lower a real edge and so take back much of that error, or reverse it. In our two tests, that gap lay 0.3 and 0.4 eV above the measured edge of absorption.", "The remaining notes are on the crystal's structure and ground state.", "In a crystal of molecules, the gap in r²SCAN+rVV10 was typically 35 to 45% narrower than by G₀W₀ in our tests."], "values": {"refractive_index_at_long_wavelengths": 1.82, "electronic_permittivity": 3.3, "refractive_index_at_589_nm": 1.9, "refractive_index_at_589_nm_by_polarisation": {"at 45° from a": 1.48, "along b": 1.86, "at 44° from c": 2.26}, "birefringence_at_long_wavelengths": 0.647, "birefringence_at_589_nm": 0.782, "abbe_number": 13, "onset_of_direct_absorption_at_1_per_μm_eV": 3.77, "onset_above_band_gap_eV": 0.05, "onset_of_direct_absorption_at_10_per_μm_eV": 3.81, "direct_absorption_at_589_nm_per_μm": 0, "efficiency_of_an_ideal_solar_cell_0.5_μm_thick_by_direct_absorption_percent": 0.3}, "structure": {"cell": {"a": 7.747, "b": 8.455, "c": 8.88, "beta": 89.44}, "sites": [["C", "4e", 0.008, 0.2319, 0.3242], ["C", "4e", 0.1458, 0.2492, 0.4333], ["C", "4e", 0.2057, 0.1045, 0.9836], ["C", "4e", 0.3373, 0.122, 0.5834], ["C", "4e", 0.3384, 0.1007, 0.0872], ["C", "4e", 0.4092, 0.241, 0.1397], ["H", "4e", 0.0422, 0.6137, 0.1972], ["H", "4e", 0.1487, -0.0036, 0.9419], ["H", "4e", 0.1874, 0.5755, 0.9003], ["H", "4e", 0.3859, -0.0115, 0.1286], ["H", "4e", 0.5139, 0.2449, 0.2191], ["O", "4e", 0.172, 0.6787, 0.8475], ["N", "4e", 0.0437, 0.6457, 0.7468], ["N", "4e", 0.2136, 0.1124, 0.4844], ["F", "4e", 0.3967, 0.5183, 0.1323]], "relaxed_in": "r²SCAN+rVV10", "starting_structure": "a measured one from the Crystallography Open Database"}, "ground_state": {"method": "r²SCAN+rVV10", "program": "dft", "energy_above_hull_meV_per_atom": 389, "magnetic_order": "none"}, "notes_on_the_results": {"notes": ["Every transition is moved up by 0.83 eV, which makes the least direct gap 3.73 eV, as in HSE06. That is also its band gap.", "The transition across r²SCAN+rVV10's least direct gap, at Γ, is forbidden or nearly so: its Kane energy 2|p|²/m is under 0.01 eV. The first transition at that point whose mean Kane energy is 1 eV or more lies 0.12 eV higher. But absorption is strong just above that gap, so the transition across the least direct gap doesn't describe the edge.", "Some polarisation reaches 1 per μm at 3.76 eV, and at 4.06 eV all of them do, a spread of 0.30 eV. The first polarisation lies at 38° from c and the last along b, 90° apart.", "Up to 11 eV, the mean ε₂, smoothed by 0.1 eV, has peaks of 5.2 at 4.0 eV, 1.5 at 5.2 eV, 1.5 at 5.6 eV and 3.3 at 6.8 eV.", "The remaining notes are on the crystal's structure and ground state.", "Its volume ends 8% smaller than in the measured structure from which it began. The calculation leaves out thermal and zero-point expansion."]}, "run_times": {"this_property": ["HSE06 single point with band energies (60 atoms, 3×3×3 k-mesh, bands at 7 k-points): 31 s on 32 vCPUs (Intel Xeon).", "r²SCAN+rVV10 single point with independent-particle optics (60 atoms, 36 k-points, 247 bands, k·p interpolation between the k-points): 51 s on 16 vCPUs (Intel Xeon).", "r²SCAN+rVV10 single point with independent-particle optics (60 atoms, 36 k-points, 1 k-point for the optics, 84 empty bands): 38 s on 16 vCPUs (Intel Xeon).", "Together these used 40 vCPU-minutes."]}}